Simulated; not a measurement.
{"formula": "HgSeCl", "space_group": "P-1", "property": "spin–orbit splittings at the band edges", "method": {"name": "r²SCAN with spin–orbit coupling", "program": "dft", "known_error": "In our tests on 11 semiconductors with no atom heavier than tellurium, r²SCAN's split-off energies were typically 5% under the measured ones (in Carrier and Wei, arXiv:cond-mat/0403409), while its gaps are usually too narrow, and its spin splittings have had only one test against measurement (Sakano et al., arXiv:1205.3005)."}, "notes": ["The bands, and so the gap, were made self-consistent with spin–orbit coupling, with no atom moved.", "The crystal has an inversion, which with time reversal keeps every level twofold, so no band's spins are split.", "Coordinates of k are in the reciprocal axes of the conventional cell."], "caution": "The crystal's structure or ground state is in some doubt; see the notes after the results.", "structure": {"cell": {"a": 4.212, "b": 5.825, "c": 6.998, "alpha": 83.5, "beta": 87.72, "gamma": 71.03}, "sites": [["Hg", "2i", 0.0611, 0.2977, 0.2888], ["Se", "2i", 0.4104, 0.7086, 0.9348], ["Cl", "2i", 0.1699, 0.2067, 0.6419]], "relaxed_in": "r²SCAN+rVV10", "starting_structure": "a calculated one from the Alexandria database"}, "values": {"r²SCAN_gap_without_the_coupling_eV": 0.85, "r²SCAN_gap_with_the_coupling_eV": 0.86, "valence_top_at": "zone-boundary point k = (0, 0.5, 0.5)", "conduction_bottom_at": "near k = (0, 0.25, −0.15)", "valence_spin_splitting_meV": 0, "valence_spin_splitting_coefficient_α_eV_Å": 0, "conduction_spin_splitting_meV": 0, "conduction_spin_splitting_coefficient_α_eV_Å": 0}, "ground_state": {"method": "r²SCAN+rVV10", "program": "dft", "energy_above_hull_meV_per_atom": 61, "magnetic_order": "none"}, "notes_on_the_results": {"notes": ["Without the coupling, neither edge is a threefold level that lies clear of the other bands, so no split-off energy is given.", "The remaining notes are on the crystal's structure and ground state.", "At its size, the gap in r²SCAN+rVV10 is typically 20 to 40% too narrow, by our tests, and can be under half the real one."]}, "run_times": {"this_property": ["r²SCAN single point, 2 runs (6 atoms): 13 s (72 k-points) and 31 s (270 k-points) on 4 vCPUs (Intel Xeon).", "r²SCAN single point with band energies (6 atoms, 160 k-points, bands at 387 k-points): 5 s on 16 vCPUs (AMD EPYC).", "r²SCAN single point with band energies, 3 runs (6 atoms, 160 k-points): from 19 s (bands at 15 k-points) to 31 s (bands at 81 k-points) on 4 vCPUs (Intel Xeon), summing to 77 s.", "r²SCAN+SOC single point with band energies (6 atoms, 96 k-points, with a search for the band edges over many further k-points): 20 s on 16 vCPUs (Intel Xeon).", "Together these used 15 vCPU-minutes."]}}